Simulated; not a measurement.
{"formula": "La4Ge2C", "space_group": "Cmce", "property": "relaxed structure and formation energy", "method": {"name": "r²SCAN", "program": "dft", "known_error": "On alloys and other crystals with few anions or none in our tests, it missed measured formation enthalpies by 0.05 eV per atom and volumes by 1.5% on average. Its competing phases and elements may have used any of our builds. Put on one zero, their energies agreed within 0.13 meV per atom in nine of ten, but about one magnetic run in fifty ended in another state."}, "notes": ["A learned potential took the relaxation's first steps, and DFT finished it. No distortion of lower symmetry was looked for, except any that an order of spins or orbitals brings, so the crystal may be unstable against one.", "The hull is built from a list of measured and predicted phases of these elements, in the same method. Most of those were relaxed by a learned potential and then loosely by DFT, which in a few left the potential's cell as it was.", "A label such as La1 counts that element's sites, in the structure's order.", "Our list of phases has no other structure of this formula, so none was compared."], "caution": "Some of these results are doubtful; see the notes after them.", "structure": {"cell": {"a": 6.975, "b": 15.509, "c": 7.497}, "sites": [["La", "8e", 0.25, 0.0241, 0.25], ["La", "8f", 0, 0.1718, 0.9295], ["Ge", "8f", 0, 0.135, 0.5351], ["C", "4a", 0, 0, 0]], "relaxed_in": "r²SCAN", "before_relaxation": {"source": "a calculated one from the Alexandria database", "space_group": "Cmce", "cell": {"a": 6.966, "b": 15.448, "c": 7.523}, "sites": [["La", "8e", 0.25, 0.0238, 0.25], ["La", "8f", 0, 0.1719, 0.9306], ["Ge", "8f", 0, 0.1341, 0.5367], ["C", "4a", 0, 0, 0]]}}, "values": {"formation_energy_eV_per_atom": -0.655, "energy_above_hull_meV_per_atom": 91, "cohesive_energy_eV_per_atom": 5.1, "band_gap_eV": 0.0, "states_at_fermi_level_per_eV_per_atom": 0.08, "unenhanced_sommerfeld_coefficient_mJ_per_K2_per_mol_of_atoms": 0.18, "density_g_per_cm3": 5.84, "volume_Å3_per_atom": 28.96, "magnetic_order": "none", "dimensions_of_bonding": 3, "is_polar": false, "nearest_neighbours_Å": {"La–C": 2.59, "La–Ge": 3.01}, "neighbours": {"La1": "2 C at 2.59 Å (163° apart), 4 Ge (2 at 3.25 and 2 at 3.42 Å) and 8 La (2 at 3.49, 4 at 3.75 and 2 at 3.82 Å)", "La2": "1 C at 2.72 Å, 4 Ge (1 at 3.01, 1 at 3.10 and 2 at 3.54 Å) and 4 La at 3.75 Å", "Ge": "8 La at 3.01 to 3.54 Å", "C": "6 La (4 at 2.59 and 2 at 2.72 Å) [CLa₆ octahedron, angles 85 to 95°]"}, "lowest_mixture_of_other_formulas": [{"formula": "La5Ge2C2", "space_group": "Pbam", "share_of_atoms": 0.643, "formation_energy_eV_per_atom": -0.655}, {"formula": "La4Ge3", "space_group": "I-43d", "share_of_atoms": 0.278, "formation_energy_eV_per_atom": -0.974, "structure_is_by_analogy": true}, {"formula": "La7Ge3", "space_group": "P6_3mc", "share_of_atoms": 0.079, "formation_energy_eV_per_atom": -0.696, "structure_is_from": "Alexandria"}], "energy_above_that_mixture_meV_per_atom": 91}, "notes_on_the_results": {"notes": ["The states at the Fermi level are averaged over about 0.1 eV. Its bands overlap so little that this average may be what gives it most of them, so they and the Sommerfeld coefficient are only rough.", "The formation energy is relative to double hcp La, diamond Ge and graphite.", "No lower state came from starting with parallel or opposed spins.", "It has no gap, as the valence and conduction bands overlap, by at least 0.11 eV.", "Its bands, in r²SCAN, touch or overlap only slightly, and that functional can close a real gap."]}, "run_times": {"relaxation_and_ground_state": ["The learned potential PET-MAD, first guess at the structure, which DFT may not use (14 atoms): 12 s on 4 vCPUs (AMD EPYC).", "r²SCAN single point, 4 runs (14 atoms): from 20 s (96 k-points, light settings) to 29 s (90 k-points, light settings) on 4 vCPUs (Intel Xeon), summing to 1.7 min.", "r²SCAN single point, 8 runs: from 9 s (14 atoms, 240 k-points) to 48 s (28 atoms, 72 k-points, spin-polarised, light settings) on 16 vCPUs, summing to 2.7 min.", "r²SCAN relaxation (14 atoms, 96 k-points, 6 steps): 15 s on 16 vCPUs (Intel Xeon).", "r²SCAN single point with band energies, 4 runs (14 atoms, 120 k-points): from 33 s (bands at 30 k-points) to 60 s (bands at 345 k-points) on 16 vCPUs (Intel Xeon), summing to 2.9 min.", "Together these used 1.7 vCPU-hours."]}}